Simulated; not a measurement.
{"title": "Cl* + H* → HCl(g), at two neighbouring top atoms (Ga–Cl and Ga–H) on otherwise H-covered GaN(0001)", "sort": "recombinative desorption", "process": "epitaxy on GaN from the vapour, or its doping, pretreatment or contamination", "equation": "Cl* + H* → HCl(g)", "surface": "H-covered GaN(0001): the face that ends in Ga. Three top atoms in four bear H, except at the reacting site. The site is two neighbouring top atoms (Ga and Ga), of which the first bears Cl and the second H. In the equation, * marks a group on the surface.", "series": [{"series": "recombinative desorption, as the reaction changes (crystal: GaN; face: (0001); cover of the other sites: H; site: two neighbouring top atoms)", "what_changes": "the reaction", "here": "Cl* + H* → HCl(g), at two neighbouring top atoms (Ga–Cl and Ga–H), with one top atom in four uncovered"}, {"series": "recombinative desorption, as the crystal changes (reaction: Cl* + H* → HCl(g); face: (0001); cover of the other sites: H; site: two neighbouring top atoms)", "what_changes": "the crystal", "here": "GaN, at two neighbouring top atoms (Ga–Cl and Ga–H), with one top atom in four uncovered"}, {"series": "recombinative desorption, as the face changes (reaction: Cl* + H* → HCl(g); crystal: GaN; cover of the other sites: H)", "what_changes": "the face", "here": "(0001), at two neighbouring top atoms (Ga–Cl and Ga–H), with one top atom in four uncovered"}], "method": {"slab": "The slab has 8 atomic layers, and was built at the bulk's r²SCAN+rVV10 lattice constants. Its lowest two layers are held, as is the underside's ending of H on three dangling bonds in four and BF₃ on the fourth. The top's reconstruction and cover were chosen, and weren't tested against others. For this record DFT relaxed all but the 45 held atoms of the slab's 126 (Ga₄₈B₃N₄₈H₁₇ClF₉), in a periodic cell of 11.01 by 11.01 Å at 120° (1.05 nm²) that is 25 Å high.", "dft": "Plane-wave PAW DFT in our DFT code, with a cutoff of 570 eV (around which the plane waves fade out), a 2×2 mesh of k-points shifted from Γ by 0.5 and 0.5 of a step, Gaussian smearing of 0.02 eV and a dipole correction. Each gas is one molecule in a box, at the same cutoff. Structures were converged on r²SCAN+rVV10's own forces, to 0.03 eV/Å unless a doubt says otherwise, by our optimiser, in which a learned potential only chooses the next point. Each energy is then a single point with a search for lower electronic states, magnetic ones included. The values in HSE06-D3(BJ), rev-vdW-DF2, RPBE and ωB97M-V are such single points on r²SCAN+rVV10's structures, and not those methods' own minima or saddles. RPBE has no dispersion term, so can put a state that dispersion binds, as it does a large adsorbed molecule, far too high.", "search": "Paths were searched with the potential PET-MAD (PET-MAD-S 1.6, learned from r²SCAN without spin), with D3(BJ) added. From 1 choice of reacting atoms it relaxed 240 poses with the bonds half made, tried to climb from 1 of them to saddles, and drove the bonds from 78 other starts, and found 0 paths. A path, or another reaction altogether, may exist.", "zero_point_terms": "They are harmonic, from the vibrations of 9 atoms at and around the reacting bonds, with all the others held. Each is for r²SCAN+rVV10's own states, and needn't suit a method whose value is between others."}, "known_errors": ["This sort of step missed our check against measurements. Against 6 measured barriers to the desorption of H₂ from Si, Ge and diamond, and of HCl and HBr from Ge, with zero-point terms added and the lowest of our mechanisms for each, r²SCAN+rVV10 was off by 0.33 eV on average (15% of their mean size), and too high in 4. On the same structures the error was 0.34 eV (15%) in HSE06-D3(BJ), 0.43 eV (19%) in rev-vdW-DF2, 0.49 eV (21%) in RPBE. Of 8 differences over 0.3 eV between those cases, r²SCAN+rVV10 had the right sign in 8, and was off by 0.63 eV (39%) on average. Most of the references rest on desorption peaks with an assumed prefactor, and are uncertain by about 15%. The largest misses, on diamond, are each for one mechanism. ", "In 94 random steps of this kind, a second search with two to four times the tries found a path more than 0.1 eV lower, or one with no barrier, in 6, where barriers averaged 1.0 eV. Six slower ones hadn't ended, and neither search can find a mechanism that wasn't among its routes.", "On our structures, mostly of non-metals, VASP's single points repeated 133 of r²SCAN+rVV10's barriers to 0.008 eV on average (1% of their mean size), and 159 reaction energies to 0.012 eV (1%). A finer k-mesh moved such values by under 0.01 eV on average (under 1%), and by 0.17 eV at most.", "Energies are electronic ones, extrapolated to no smearing, with no zero-point, thermal or entropy terms and no spin–orbit coupling. They hold for this slab and coverage, and the slab's size wasn't varied for this case."], "reacting_bonds": {"where_the_product's_search_began": "the two groups join and leave", "bonds_to_form": ["Cl126–H125"], "bonds_to_break": ["Ga3–H125"], "bonds_free_to_break_or_stay": ["Ga6–Cl126"]}, "outcome": "No path for this step was found, so the barrier is unknown. One search ended thus: “The search with the potential found no path.” The product is the lowest that a separate search with the potential found, relaxed by DFT.", "values": [{"quantity": "barrier", "definition": "No path was found.", "eV": null}, {"quantity": "reaction energy", "definition": "The energy of the products apart less that of the surface before the step. It's negative where the step releases energy. The surface after is the lowest of 2 relaxed forms.", "eV": {"r²SCAN+rVV10": 3.58, "HSE06-D3(BJ)": 3.72, "rev-vdW-DF2": 3.31, "RPBE": 2.83, "ωB97M-V": 3.85}, "agreement": "The slab's 4 methods with dispersion agree on the sign, and span 0.54 eV, or 15% of r²SCAN+rVV10's value. RPBE, without dispersion, has the same sign as r²SCAN+rVV10.", "zero_point_term_to_add_eV": {"r²SCAN+rVV10": -0.08}}], "states": {"about": "All of these are r²SCAN+rVV10's, unless a key names another method. An atom's number is its place in the cell, and a bonded neighbour is any atom within about 1.3 times the sum of the covalent radii, which at a saddle can be a mere contact. Energies count from the surface before the step, with any arriving gas far away. Stiff vibrations are the harmonic ones above 1300 cm⁻¹, of the atoms around the reacting bonds alone. Atoms' moments are Hirshfeld's. A slab's gap and edges are those of the whole thin slab at its k-points, surface states and underside included, so they aren't the material's own. Those points omit Γ, so they can overstate even the slab's gap, and serve only to compare states. Where a molecule has no bound empty level, its LUMO is a state of its box. The dipole is the whole cell's, and is positive where its positive end is on top.", "in_order": [{"state": "the surface before the step", "is": "a minimum", "energy_eV": 0.0, "lengths_Å": {"Cl126–H125": 3.29, "Ga3–H125": 1.54, "Ga6–Cl126": 2.17}, "stiff_vibrations_per_cm": [2019], "bonded_neighbours_Å": {"Ga3": "H125 1.54, N17 1.97, N15 1.99, N13 1.99", "Ga6": "N17 1.94, N20 1.96, N16 1.96, Cl126 2.17", "H125": "Ga3 1.54", "Cl126": "Ga6 2.17"}, "bader_charges_e": {"Ga3": 1.49, "Ga6": 1.67, "H125": -0.35, "Cl126": -0.63}, "gap_eV": {"r²SCAN+rVV10": 3.22, "HSE06-D3(BJ)": 4.12}, "band_edges_from_the_vacuum_eV": {"r²SCAN+rVV10": {"highest_filled": -7.43, "lowest_empty": -4.21}, "HSE06-D3(BJ)": {"highest_filled": -7.97, "lowest_empty": -3.85}}, "dipole_e_Å": 0.46}, {"state": "the surface after the step", "is": "a minimum", "bonded_neighbours_Å": {"Ga3": "N17 1.97, N13 1.99, N15 2.01", "Ga6": "N17 1.97, N16 1.99, N20 2.01"}, "bader_charges_e": {"Ga3": 1.12, "Ga6": 1.12}, "moments_muB": {"cell": 0.0, "Ga3": -0.51, "Ga6": 0.51}, "gap_eV": {"r²SCAN+rVV10": 1.36, "HSE06-D3(BJ)": 1.85}, "band_edges_from_the_vacuum_eV": {"r²SCAN+rVV10": {"highest_filled": -5.29, "lowest_empty": -3.93}, "HSE06-D3(BJ)": {"highest_filled": -5.46, "lowest_empty": -3.61}}, "dipole_e_Å": 0.69}, {"state": "the leaving gas", "is": "a molecule of HCl", "lengths_Å": {"Cl126–H125": 1.28}, "stiff_vibrations_per_cm": [2969], "bonded_neighbours_Å": {"H125": "Cl126 1.28", "Cl126": "H125 1.28"}, "bader_charges_e": {"H125": 0.29, "Cl126": -0.29}, "homo_lumo_gap_eV": {"r²SCAN+rVV10": 7.77, "HSE06-D3(BJ)": 8.29}}]}, "structures": {"about": "Positions in Å of the reacting groups and the atoms that hold them, with the vacuum along +z. The slab is periodic in its plane, so two bonded atoms may be printed a cell apart. The minima and saddles are r²SCAN+rVV10's.", "the surface before the step": "Ga3 0.92 1.60 16.54; Ga6 3.65 3.18 16.42; N13 1.81 0.00 15.77; N15 -0.91 1.57 15.76; N16 4.61 1.60 15.77; N17 1.82 3.18 15.77; N20 4.61 4.75 15.76; H125 0.85 1.57 18.07; Cl126 3.67 3.18 18.59", "the surface after the step": "Ga3 0.96 1.62 16.53; Ga6 3.62 3.15 16.53; N13 1.81 -0.01 15.76; N15 -0.90 1.56 15.78; N16 4.61 1.60 15.76; N17 1.82 3.21 15.74; N20 4.60 4.74 15.78"}, "run_times": ["relaxations with the learned potential PET-MAD and D3(BJ) (126 atoms): 16 s on 8 vCPUs (AMD EPYC).", "search for the step's paths with the learned potential PET-MAD and D3(BJ), 2 runs (126 atoms): 1,054 to 2,274 s each on 16 vCPUs (AMD EPYC, Intel Xeon).", "search for the lowest product with the learned potential PET-MAD and D3(BJ) (126 atoms): 104 s on 16 vCPUs (AMD EPYC).", "r²SCAN+rVV10 relaxation in our DFT code, with the learned potential PET-MAD choosing the steps, 5 runs (124 to 126 atoms): 168 to 593 s each on 16 vCPUs (AMD EPYC, Intel Xeon).", "r²SCAN+rVV10 single point in our DFT code, with a search for lower electronic states, 5 runs (124 to 126 atoms): 142 to 874 s each on 16 vCPUs (AMD EPYC, AMD EPYC 9R45, Intel Xeon).", "r²SCAN+rVV10 relaxation of a molecule in our DFT code, with the learned potential PET-MAD choosing the steps (2 atoms): 18 s on 8 vCPUs (AMD EPYC 9755).", "r²SCAN+rVV10 single point of a molecule in our DFT code, with a search for lower electronic states (2 atoms): 53 s on 8 vCPUs (Intel Xeon).", "rev-vdW-DF2 single point of a molecule in our DFT code, with a search for lower electronic states (2 atoms): 23 s on 8 vCPUs (AMD EPYC 9755).", "RPBE single point of a molecule in our DFT code, with a search for lower electronic states (2 atoms): 12 s on 8 vCPUs (AMD EPYC).", "HSE06-D3(BJ) single point of a molecule in our DFT code, with a search for lower electronic states (2 atoms): 25 s on 8 vCPUs (AMD EPYC 9755).", "ωB97M-V single point of a molecule in our DFT code, with a search for lower electronic states (2 atoms): 46 s on 8 vCPUs (AMD EPYC).", "rev-vdW-DF2 single point in our DFT code, with a search for lower electronic states, 2 runs (124 to 126 atoms): 115 to 185 s each on 16 vCPUs (AMD EPYC, Intel Xeon).", "RPBE single point in our DFT code, with a search for lower electronic states, 2 runs (124 to 126 atoms): 205 to 305 s each on 16 vCPUs (AMD EPYC 9755, Intel Xeon Platinum 8488C).", "HSE06-D3(BJ) single point in our DFT code, with a search for lower electronic states (126 atoms): 2,671 s on 16 vCPUs (Intel Xeon).", "ωB97M-V single point in our DFT code, with a search for lower electronic states (126 atoms): 6,039 s on 16 vCPUs (AMD EPYC 9755).", "HSE06-D3(BJ) single point in our DFT code, with a search for lower electronic states (124 atoms): 760 s on 32 vCPUs (AMD EPYC 9755).", "ωB97M-V single point in our DFT code, with a search for lower electronic states (124 atoms): 3,667 s on 32 vCPUs (AMD EPYC 9755).", "r²SCAN+rVV10 force constants by finite differences in our DFT code, 2 runs (124 to 126 atoms): 1,035 to 1,688 s each on 16 vCPUs (AMD EPYC, Intel Xeon).", "r²SCAN+rVV10 force constants by finite differences in our DFT code (2 atoms): 42 s on 8 vCPUs (AMD EPYC)."]}